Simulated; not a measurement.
{"formula": "MoFeNi", "space_group": "C2/m", "property": "Bader charges", "method": {"name": "r²SCAN, with Bader's analysis of the density", "program": "our DFT code", "known_error": "In our tests on over 100 crystals, our DFT code's and VASP's mean charges of an element differed by 0.01 e in the median, and by about 0.3 e at most, in perchlorates, where our DFT code's match a calculation with all the electrons."}, "notes": ["Sites are numbered by element in the order of the structure's list, and are given only where an element's atoms differ by 0.05 e or more.", "A Bader charge is not an oxidation state: in a salt it's usually smaller, and in an alloy it also counts how the atoms share the space.", "Our own script averages the atoms' charges, and gives any maximum of the density on a bond between two like atoms of a non-metal or metalloid to those atoms.", "Electrons between the atoms, as in an electride, count as an atom's unless the density has a maximum there.", "The remaining notes are on the crystal's structure and ground state.", "r²SCAN puts the magnetic metals Cr, Fe and Co too low in energy beside many of their compounds, so one that has been made can seem unstable, most of all where that element is among its competing phases.", "r²SCAN can give a metal moments that are too large, or that the real one lacks, and can choose the wrong order."], "structure": {"cell": {"a": 4.502, "b": 7.755, "c": 4.538, "beta": 108.82}, "sites": [["Mo", "2a", 0, 0, 0], ["Mo", "2d", 0, 0.5, 0.5], ["Fe", "4g", 0, 0.327, 0], ["Ni", "4h", 0, 0.1693, 0.5]], "relaxed_in": "r²SCAN", "starting_structure": "a calculated one from the Alexandria database"}, "values": {"mean_charges_e": {"Mo": 0.39, "Fe": 0.03, "Ni": -0.42}, "charges_of_unlike_sites_e": {"Mo1": 0.34, "Mo2": 0.44}, "mean_basin_volumes_Å3": {"Mo": 14.1, "Fe": 11.4, "Ni": 12.0}}, "ground_state": {"method": "r²SCAN", "program": "our DFT code", "energy_above_hull_meV_per_atom": 188, "magnetic_order": "ferromagnetic"}, "run_times": {"this_property": ["Our DFT code, r²SCAN single point with Bader charges (6 atoms, 1,440 k-points, spin-polarised): 46 s on 16 vCPUs (AMD EPYC)."]}}